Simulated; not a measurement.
{"formula": "Cs6Mn3Cl14", "space_group": "P3", "property": "relaxed structure and formation energy", "method": {"name": "r²SCAN+U+rVV10 (U = 1.7 eV on Mn)", "program": "dft", "known_error": "On oxides and halides with a U in our tests, it missed measured formation enthalpies by 0.03 eV per atom and volumes by 2% on average. Its competing phases and elements may have used any of our builds. Put on one zero, their energies agreed within 0.13 meV per atom in nine of ten, but about one magnetic run in fifty ended in another state."}, "notes": ["A learned potential took the relaxation's first steps, and DFT finished it. No distortion of lower symmetry was looked for, except any that an order of spins or orbitals brings, so the crystal may be unstable against one.", "The hull is built from a list of measured and predicted phases of these elements, in the same method. Most of those were relaxed by a learned potential and then loosely by DFT, which in a few left the potential's cell as it was.", "The energies of the metals with a U, and of O₂, F₂ and Cl₂, each have a shift that is fitted to measured formation enthalpies.", "A label such as Cs1 counts that element's sites, in the structure's order.", "The formation energy is relative to bcc Cs, Mn's fitted energy and Cl₂'s fitted energy.", "Our list of phases has no other structure of this formula, so none was compared.", "In our tests on five chlorides and bromides, the gap in r²SCAN with a U was up to 1.5 eV too narrow.", "r²SCAN+U+rVV10 can choose the wrong magnetic order, or give one to a crystal that really has none."], "caution": "Some of these results are doubtful; see the notes after them.", "values": {"formation_energy_eV_per_atom": -1.855, "energy_above_hull_meV_per_atom": 73, "band_gap_eV": 0.39, "gap_is_direct": true, "least_direct_gap_eV": 0.39, "density_g_per_cm3": 3.01, "volume_Å3_per_atom": 34.97, "magnetic_order": "ferromagnetic", "kind_of_order_is_decided_in_this_method": false, "net_moment_μB_per_formula_unit": 13.0, "dimensions_of_bonding": 3, "is_polar": true, "nearest_neighbours_Å": {"Mn–Cl": 2.3, "Cs–Cl": 3.34}, "neighbours": {"Cs1 and Cs2": "8 Cl at 3.34 to 3.93 Å", "Mn1 and Mn2": "4 Cl at 2.35 to 2.37 Å [MnCl₄ tetrahedron]", "Mn3": "6 Cl at 2.30 Å [MnCl₆ octahedron]", "Cl1, Cl2, Cl3 and Cl4": "1 Mn at 2.35 to 2.37 Å and 3 Cs at 3.34 to 3.51 Å", "Cl5 and Cl6": "1 Mn at 2.30 Å and 4 Cs at 3.50 to 3.93 Å"}, "lowest_mixture_of_other_formulas": [{"formula": "Cs2MnCl4", "space_group": "I4/mmm", "share_of_atoms": 0.609, "formation_energy_eV_per_atom": -2.071, "structure_is_from": "the Materials Project"}, {"formula": "Cs2MnCl6", "space_group": "Fm-3m", "share_of_atoms": 0.391, "formation_energy_eV_per_atom": -1.705, "structure_is_from": "the Materials Project"}], "energy_above_that_mixture_meV_per_atom": 73}, "structure": {"cell": {"a": 12.214, "c": 6.226}, "sites": [["Cs", "3d", 0.0421, 0.4642, 0], ["Cs", "3d", 0.2904, 0.2086, 0.474], ["Mn", "1a", 0, 0, 0.0313], ["Mn", "1b", "1/3", "2/3", 0.5552], ["Mn", "1c", "2/3", "1/3", 0.7348], ["Cl", "1a", 0, 0, 0.6533], ["Cl", "1b", "1/3", "2/3", 0.1764], ["Cl", "3d", 0.0586, 0.2065, 0.1479], ["Cl", "3d", 0.1896, 0.7316, 0.6678], ["Cl", "3d", 0.4908, 0.2728, 0.9465], ["Cl", "3d", 0.5497, 0.1577, 0.5233]], "relaxed_in": "r²SCAN+U+rVV10 (U = 1.7 eV on Mn)", "before_relaxation": {"source": "a calculated one from the Alexandria database", "space_group": "P3", "cell": {"a": 12.223, "c": 7.074}, "sites": [["Cs", "3d", 0.0481, 0.4598, 0], ["Cs", "3d", 0.2833, 0.206, 0.5181], ["Mn", "1a", 0, 0, 0.0818], ["Mn", "1b", "1/3", "2/3", 0.5682], ["Mn", "1c", "2/3", "1/3", 0.754], ["Cl", "1a", 0, 0, 0.7492], ["Cl", "1b", "1/3", "2/3", 0.2361], ["Cl", "3d", 0.0548, 0.2012, 0.2026], ["Cl", "3d", 0.1925, 0.7272, 0.692], ["Cl", "3d", 0.4913, 0.2753, 0.9412], ["Cl", "3d", 0.5487, 0.1583, 0.5677]]}}, "notes_on_the_results": {"notes": ["Another state ties with parallel spins, which are shown by convention.", "The lowest orders that were compared lie within 1 meV per magnetic atom of each other, so in this method the crystal would order only below about 10 K, if at all, unless other pairs of spins couple more strongly.", "The crystal's relaxation moved far from the starting structure.", "The magnetic order is undecided, since the lowest states are too close to rank with confidence.", "Occupations of the d shells' natural orbitals, out of 1 for each spin, with U = 1.7 eV on Mn: Mn1, majority 1.00 × 2, 0.99 × 3 and minority 0.08, 0.07 × 2, 0.04 × 2; Mn2, majority 1.00 × 2, 0.99 × 3 and minority 0.08, 0.07 × 2, 0.04 × 2; Mn3, majority 1.00 × 3, 0.64 × 2 and minority 0.31 × 2, 0.09 × 3.", "The electrons with a U may settle in several states, and this is the lowest that a search found in this cell.", "The band gap is direct, at a point near k = (0.33, 0.33, 0.49). Both edges of the gap belong to the majority spin. The valence bands are as high at L, to within 0.01 eV. Here k is in the reciprocal axes of the conventional cell."]}, "run_times": {"relaxation_and_ground_state": ["The learned potential PET-OMat, first guess at the structure, which DFT may not use (23 atoms): 11 s on 4 vCPUs (Intel Xeon).", "r²SCAN+U+rVV10 single point, 5 runs (spin-polarised): from 9 s (23 atoms, 9 k-points, light settings) to 90 s (23 atoms, 54 k-points) on 16 vCPUs, summing to 3.4 min.", "r²SCAN+U+rVV10 single point (23 atoms, 72 k-points, spin-polarised): 4 s on one H100 GPU.", "r²SCAN+U+rVV10 single point, 6 runs (23 atoms, spin-polarised): from 28 s (9 k-points, light settings) to 74 s (54 k-points) on 4 vCPUs, summing to 4.5 min.", "r²SCAN+U+rVV10 relaxation, 2 runs (23 atoms, spin-polarised): 20 s (36 k-points, 2 steps) and 37 s (24 k-points, 8 steps) on 16 vCPUs (AMD EPYC).", "r²SCAN+U+rVV10 single point, 24 runs (spin-polarised, light settings): from 12 s to 48 s (both of those: 23 atoms, 36 k-points) on 16 vCPUs, summing to 10 min.", "r²SCAN+U+rVV10 search for the lowest filling of the orbitals (23 atoms, 9 k-points, spin-polarised, light settings): 2.2 min on 4 vCPUs (Intel Xeon Platinum 8259CL).", "r²SCAN+U+rVV10 single point with band energies (23 atoms, 54 k-points, bands at 51 k-points, spin-polarised): 66 s on 16 vCPUs (AMD EPYC).", "r²SCAN+U+rVV10 single point with band energies (23 atoms, 54 k-points, bands at 12 k-points, spin-polarised): 2.2 min on 4 vCPUs (Intel Xeon 6975P-C).", "Together these used 4.8 vCPU-hours and 4 s of an H100."]}}